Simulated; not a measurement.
{"guest": "B", "face": "CoSi(100)", "about": "B in place of Si, from the face inwards. That bears on whether it gathers at the face of a growing film of CoSi, or is buried in it. The face was cut from the crystal with a = 4.42 Å, with Co and Si outermost. In r²SCAN+rVV10 a thinner clean slab has a lower magnetic state, which isn't used.", "method": "Plane-wave PAW DFT in VASP 6.6.1, with its usual datasets at 450 eV. rev-vdW-DF2 made the structures, from the proposals of the learned potential PET-MAD. RPBE, BEEF-vdW and r²SCAN+rVV10 are single points on those, with all lengths scaled to each one's own lattice. The face is an ideal one, in a small cell with no other defect, and energies are electronic unless they say otherwise. The slab is Co40Si40, 9.7 Å thick with its lowest 24 atoms held, in a cell of 0.78 nm² by 23.3 Å. Its k-mesh is 3×3 for structures and 4×4 shifted for energies, which are extrapolated from a Gaussian smearing of 0.2 eV, and have a dipole correction. The slab's runs have no spin, and each state was tested for a magnet from one start in rev-vdW-DF2. Against rev-vdW-DF2's, lengths are +0.9% in RPBE, +0.3% in BEEF-vdW, -0.9% in r²SCAN+rVV10. The guest is counted from BH3 less 3/2 H2, in the gas, and the atom that it replaces from solid Si, which needn't be in equilibrium with this compound.", "search": "One Si atom was replaced in each of 4 of its planes. At each site, PET-MAD relaxed 32 starts up to 1.5 Å off the site, and DFT the lowest one or two that stayed within 2.4 Å of it and left the other atoms on theirs. Any structure in which whole planes of the film had slid was set aside, even if lower, since these values are for the unfaulted film. The guest may be lower between the atoms, on top of the face, or where a neighbour has filled the site, none of which is sought here, and nor is any barrier.", "known_errors": ["Our check against measurements, mostly quoted ones, had only lone atoms in pure metals, with no halogen and only two on a lattice site. It added the interstitials' zero-point energies. For the deepest H's energy against the enthalpy of solution in the bulk, in 14 cases (H), rev-vdW-DF2 was off by a mean 0.11 eV (24% of their mean size), and by 21% in the changes between them, which met our mark. The first figure is 42% in RPBE, 52% in BEEF-vdW and 23% in r²SCAN+rVV10. For the face's state against the deepest, beside the enthalpy of segregation, in 15 cases (C, S, Si and H), rev-vdW-DF2 was off by a mean 0.29 eV (23% of their mean size), and by 56% in the changes between them, which missed our mark. The first figure is 25% in RPBE, 25% in BEEF-vdW and 30% in r²SCAN+rVV10. Those on a lattice site were off by 0.70 eV (50%) and 0.75 eV (79%), against measurements that we had marked beforehand as weak.", "In random samples, the differences between a case's states and tops moved by a mean 0.01 eV (1% of their mean size) and at most 0.10 eV, in 174 cases, with two more k-points each way in rev-vdW-DF2. Lone atoms' formation energies then moved by a mean 0.01 eV (1% of their mean size) and at most 0.14 eV, in 171 cases. The Bader charges' grid wasn't tested.", "Our DFT code, a second code with its own datasets, differed on the energies between states and tops by a mean 0.02 eV (1% of their mean size) and at most 0.14 eV, in 122 cases, and in r²SCAN+rVV10 by a mean 0.02 eV (1% of their mean size) and at most 0.15 eV, in 122 cases. It didn't repeat the formation energies.", "On lattice sites, a larger slab moved those differences in rev-vdW-DF2 by a mean 0.11 eV (13% of their mean size) and at most 0.53 eV, in 18 cases, and the formation energies by a mean 0.09 eV (5% of their mean size) and at most 0.59 eV, in 20 cases.", "Between the atoms, a larger slab moved those differences in rev-vdW-DF2 by a mean 0.08 eV (4% of their mean size) and at most 0.37 eV, in 9 cases, and the formation energies by a mean 0.05 eV (4% of their mean size) and at most 0.20 eV, in 9 cases.", "With three times the starts, on the same potential, 1 of 119 states and 1 of 15 tops were new or over 0.05 eV lower."], "sites": [{"site_under_the_outermost_atoms_Å": 0.0, "the_guest_lies": "in the site", "formation_energy_eV": {"rev-vdW-DF2": 0.28, "RPBE": 0.48, "BEEF-vdW": 0.44, "r²SCAN+rVV10": 0.37, "range": "0.20 eV, 51% of their mean size", "signs": "agree"}, "energy_over_that_at_4.4_Å_eV": {"rev-vdW-DF2": -0.11, "RPBE": -0.2, "BEEF-vdW": -0.22, "r²SCAN+rVV10": -0.2, "range": "0.11 eV, 60% of their mean size", "signs": "agree"}, "in_rev-vdW-DF2": {"move_off_the_site_Å": 0.47, "height_over_the_clean_face's_outermost_atoms_Å": -0.43, "nearest_neighbours_Å": {"Co": [2.02, 2.04, 2.1, 2.29, 2.39], "Si": [2.24]}, "bader_charge_e": -0.28, "largest_move_of_a_film_atom_Å": 0.16, "it_and_its_neighbours_Å": "B 0.00 0.00 -0.43; Co 0.26 -1.01 -2.15; Co -1.99 -0.14 -0.88; Co -0.62 1.97 -0.10; Si -0.63 1.19 -2.21; Co -0.60 -2.19 -0.12; Co 2.35 -0.15 -0.86"}}, {"site_under_the_outermost_atoms_Å": 0.6, "the_guest_lies": "in the site", "formation_energy_eV": {"rev-vdW-DF2": 0.58, "RPBE": 0.84, "BEEF-vdW": 0.76, "r²SCAN+rVV10": 0.72, "range": "0.26 eV, 36% of their mean size", "signs": "agree"}, "energy_over_that_at_4.4_Å_eV": {"rev-vdW-DF2": 0.19, "RPBE": 0.16, "BEEF-vdW": 0.11, "r²SCAN+rVV10": 0.15, "range": "0.08 eV, 52% of their mean size", "signs": "agree"}, "in_rev-vdW-DF2": {"move_off_the_site_Å": 0.47, "height_over_the_clean_face's_outermost_atoms_Å": -1.06, "nearest_neighbours_Å": {"Co": [2.06, 2.2, 2.21, 2.22, 2.22], "Si": [2.42, 2.47]}, "bader_charge_e": -0.21, "largest_move_of_a_film_atom_Å": 0.16, "it_and_its_neighbours_Å": "B 0.00 0.00 -1.06; Co 1.85 0.00 -0.15; Co 0.52 -2.13 -0.87; Co -1.49 1.22 -2.13; Co -0.26 -0.94 -3.05; Co 0.58 2.14 -0.88; Si 0.63 1.30 -3.00; Si 1.99 -0.90 -2.21"}}, {"site_under_the_outermost_atoms_Å": 3.0, "the_guest_lies": "in the site", "formation_energy_eV": {"rev-vdW-DF2": 0.4, "RPBE": 0.69, "BEEF-vdW": 0.65, "r²SCAN+rVV10": 0.57, "range": "0.29 eV, 50% of their mean size", "signs": "agree"}, "energy_over_that_at_4.4_Å_eV": {"rev-vdW-DF2": 0.01, "RPBE": 0.01, "BEEF-vdW": 0.0, "r²SCAN+rVV10": 0.01, "range": "0.01 eV, of values near zero", "signs": "too near zero to tell"}, "in_rev-vdW-DF2": {"move_off_the_site_Å": 0.07, "height_over_the_clean_face's_outermost_atoms_Å": -3.01, "nearest_neighbours_Å": {"Co": [2.13, 2.14, 2.19, 2.26, 2.39, 2.45, 2.48]}, "bader_charge_e": -0.14, "largest_move_of_a_film_atom_Å": 0.17, "it_and_its_neighbours_Å": "B 0.00 0.00 -3.01; Co 0.08 0.77 -1.02; Co -1.99 -0.10 -2.24; Co -0.79 2.04 -3.08; Co 1.32 -1.31 -4.28; Co 0.12 0.83 -5.25; Co -0.82 -2.30 -3.07; Co 2.33 -0.10 -2.18"}}, {"site_under_the_outermost_atoms_Å": 4.4, "the_guest_lies": "in the site", "formation_energy_eV": {"rev-vdW-DF2": 0.39, "RPBE": 0.68, "BEEF-vdW": 0.65, "r²SCAN+rVV10": 0.56, "range": "0.29 eV, 51% of their mean size", "signs": "agree"}, "in_rev-vdW-DF2": {"move_off_the_site_Å": 0.11, "height_over_the_clean_face's_outermost_atoms_Å": -4.43, "nearest_neighbours_Å": {"Co": [2.17, 2.17, 2.19, 2.25, 2.35, 2.46, 2.47]}, "bader_charge_e": -0.14, "largest_move_of_a_film_atom_Å": 0.17, "it_and_its_neighbours_Å": "B 0.00 0.00 -4.43; Co -0.78 -2.02 -4.36; Co -2.02 0.12 -5.23; Co 0.12 -0.76 -6.48; Co 1.30 1.32 -3.16; Co 0.11 -0.79 -2.22; Co -0.82 2.32 -4.36; Co 2.32 0.12 -5.27"}}], "doubts": ["Some of these results are doubtful; see the notes after them."], "notes_on_the_results": {"doubts": ["The clean slab may be a magnet, as its test with spin gave no usable energy."]}, "run_times": ["rev-vdW-DF2 single points on a crystal at several volumes in VASP, 2 runs (2 to 8 atoms): 395 to 525 s each on 16 vCPUs (AMD EPYC).", "RPBE single points on a crystal at several volumes in VASP, 2 runs (2 to 8 atoms): 23 to 93 s each on 16 vCPUs (AMD EPYC).", "BEEF-vdW single points on a crystal at several volumes in VASP, 2 runs (2 to 8 atoms): 395 to 598 s each on 16 vCPUs (AMD EPYC).", "r²SCAN+rVV10 single points on a crystal at several volumes in VASP, 2 runs (2 to 8 atoms): 354 to 367 s each on 16 vCPUs (AMD EPYC).", "a search with the learned potential PET-MAD, 5 runs (80 atoms): 94 to 135 s each on 16 vCPUs (AMD EPYC).", "rev-vdW-DF2 relaxation of a slab in VASP, with the learned potential PET-MAD choosing the steps, 6 runs (80 atoms): 859 to 1,682 s each on 16 vCPUs (AMD EPYC, Intel Xeon).", "rev-vdW-DF2 single point on a slab in VASP, with Bader's charges by critic2, 5 runs (80 atoms): 793 to 1,069 s each on 16 vCPUs (AMD EPYC).", "RPBE, BEEF-vdW and r²SCAN+rVV10 single points on a slab in VASP, 5 runs (80 atoms): 2,099 to 4,723 s each on 16 vCPUs (AMD EPYC).", "rev-vdW-DF2 test for spin in VASP, 5 runs (80 atoms): 2,158 to 11,446 s each on 16 vCPUs (AMD EPYC).", "rev-vdW-DF2 relaxation of a molecule, and its single points in four functionals, in VASP, 2 runs (2 to 4 atoms): 132 to 462 s each on 16 vCPUs (AMD EPYC)."]}